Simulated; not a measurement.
{"material": "amorphous Tb₀.₈Sr₀.₂O₁.₄ on 4H-SiC", "family": "amorphous insulators on GaN and silicon carbide", "design": {"channel": "4H-SiC", "host": "Tb", "guest": "Sr", "share": 0.2, "nitrogen": 0}, "what": "one cell of amorphous Tb₀.₈Sr₀.₂O₁.₄", "formula": "Sr8Tb32O56", "method": "Quenched from the melt with the learned potential PET-MAD, which also gave the vibrations, and relaxed with its cell in r²SCAN (our DFT code). The gap with vibrations is from one snapshot, so its difference from the gap at rest is noisy. A gap is at Γ. It passes over one filled level for every 20 anions, and up to as many empty ones that are spread over fewer than ten atoms. The optical permittivity is from r²SCAN in VASP.", "check_against_measurements": {"summary": "Barriers for holes were compared with 18 photoemission values from three groups, mostly of simple oxides on GaN. A change of insulator within one group's values was 0.63 eV off, against 1.03 eV for predicting no change, but among the metal oxides alone it was hardly better than predicting no change. Barriers for electrons failed the same check (1.6 eV off, no better than no change), and oxynitrides, the interface's own dipole and the other properties are unchecked.", "properties": {"barrier for holes": {"bar": "missed, with an error in a change of 0.63 eV, where 0.5 was allowed and predicting no change gives 1.03", "least_change_taken_as_resolved": "0.65 eV"}}, "failed": {"barrier for electrons": "an error in a change of 1.63 eV, against a bar of 0.50 and 1.60 for predicting no change"}}, "known_limit": "Against 12 measured cases on GaN and SiC, ten of this method's conduction edges were within about 0.8 eV, as often high as low. MgO's was about 3 eV too low, and that of an oxide of Al and Ti 1.5 eV too high. So a change in the barrier for electrons between insulators was no better than predicting none. Where our DFT code holds a lanthanide's 4f shell in the core, it uses pslibrary's PAW files with an added f projector. That projector was set by agreement with VASP, so a repeat in VASP isn't wholly independent.", "caveats": ["The learned potential treated Tb as Y. DFT has Tb with its 4f shell in the core, so the edges leave out any 4f levels.", "By our own rule, a cell is partly crystallised if its cations' strongest Bragg peak is over half a perfect crystal's. Glassy ones have 0.15 to 0.4 of it, and some lie between.", "The hybrid's gaps of these glasses can miss those of real films by about 2 eV either way. Silica's is 9.9 eV against a measured 8.9 (Afanas'ev and Stesmans, 2000), and MgO's barriers on GaN are 2.3 eV for holes and 0.1 for electrons, against a measured 1.2 and 2.8 (Supardan and colleagues, 2019)."], "quench_ps": 13.8, "partly_crystallised": true, "density_g_cm3": 7.104, "optical_permittivity_zz": 3.785, "gap_ev": {"r2scan": 3.396, "hse06": 4.332, "dielectric_dependent_pbe0": 5.191, "dielectric_dependent_pbe0_with_vibrations": 4.864}, "cations": {"Sr": {"anions_around": 5.25, "median_bond_angstrom": 2.5}, "Tb": {"anions_around": 6.062, "median_bond_angstrom": 2.294}}, "largest_force_left_ev_angstrom": 0.048, "structure_from_learned_potential": {"lattice_angstrom": [[11.643, 0.0, 0.0], [0.0, 11.643, 0.0], [0.0, 0.0, 11.643]], "sites_fractional": [["Tb", 0.0211, 0.6603, 0.6345], ["Tb", 0.8528, 0.4055, 0.7068], ["O", 0.1122, 0.6991, 0.8125], ["Sr", 0.9891, 0.9467, 0.2212], ["O", 0.384, 0.4805, 0.9739], ["O", 0.0109, 0.8589, 0.6678], ["O", 0.4898, 0.0138, 0.7242], ["Tb", 0.2964, 0.3267, 0.6179], ["O", 0.999, 0.7349, 0.0513], ["Tb", 0.1879, 0.1393, 0.1352], ["O", 0.5397, 0.0411, 0.1921], ["O", 0.7916, 0.9391, 0.1344], ["Tb", 0.6128, 0.1618, 0.7463], ["Tb", 0.5646, 0.1267, 0.0255], ["O", 0.3354, 0.5932, 0.2518], ["O", 0.4551, 0.7335, 0.4754], ["O", 0.8282, 0.004, 0.3725], ["O", 0.5928, 0.0163, 0.4543], ["O", 0.5956, 0.3007, 0.0927], ["Tb", 0.7468, 0.1224, 0.492], ["Sr", 0.8667, 0.0944, 0.006], ["O", 0.0511, 0.0694, 0.5538], ["Tb", 0.6061, 0.4029, 0.5564], ["O", 0.9536, 0.4045, 0.8676], ["Tb", 0.52, 0.6502, 0.3166], ["O", 0.5349, 0.5424, 0.6772], ["Tb", 0.9474, 0.9177, 0.4999], ["O", 0.4788, 0.2944, 0.6549], ["O", 0.06, 0.1376, 0.2723], ["Tb", 0.3781, 0.9396, 0.1307], ["Sr", 0.9116, 0.5154, 0.4112], ["Tb", 0.4819, 0.4202, 0.8167], ["Tb", 0.1245, 0.3404, 0.9153], ["Tb", 0.7125, 0.4548, 0.0387], ["O", 0.4367, 0.3438, 0.2724], ["O", 0.6421, 0.2652, 0.4162], ["O", 0.365, 0.7709, 0.7307], ["Tb", 0.7056, 0.6828, 0.5173], ["O", 0.6309, 0.5223, 0.4069], ["O", 0.749, 0.5207, 0.6099], ["O", 0.2989, 0.0414, 0.2707], ["Tb", 0.4936, 0.9032, 0.563], ["Tb", 0.6693, 0.9327, 0.2825], ["Tb", 0.1176, 0.8525, 0.947], ["O", 0.5819, 0.541, 0.1538], ["O", 0.2626, 0.2462, 0.4507], ["O", 0.8916, 0.7166, 0.4995], ["Tb", 0.2711, 0.6167, 0.8663], ["O", 0.2803, 0.7376, 0.0143], ["O", 0.7028, 0.1156, 0.8997], ["O", 0.2131, 0.2328, 0.7801], ["O", 0.4543, 0.9689, 0.9584], ["O", 0.6412, 0.7899, 0.66], ["Tb", 0.5151, 0.8447, 0.8346], ["Tb", 0.8179, 0.7973, 0.021], ["Tb", 0.3743, 0.6153, 0.6032], ["O", 0.4746, 0.7921, 0.1911], ["O", 0.3111, 0.9488, 0.5233], ["O", 0.8077, 0.4035, 0.1978], ["O", 0.3528, 0.4646, 0.4981], ["O", 0.3066, 0.481, 0.7393], ["Sr", 0.1513, 0.6082, 0.151], ["Tb", 0.1758, 0.0777, 0.4194], ["Tb", 0.3977, 0.3375, 0.0914], ["Tb", 0.6789, 0.6241, 0.7966], ["Tb", 0.8267, 0.8659, 0.7483], ["O", 0.9889, 0.4751, 0.601], ["O", 0.6705, 0.7626, 0.3516], ["O", 0.1677, 0.9564, 0.0897], ["O", 0.2154, 0.3356, 0.1465], ["O", 0.7391, 0.2663, 0.6384], ["O", 0.9299, 0.9249, 0.9055], ["O", 0.4893, 0.2312, 0.8733], ["O", 0.7926, 0.6113, 0.9823], ["O", 0.6746, 0.4385, 0.8491], ["Tb", 0.4451, 0.644, 0.0688], ["Sr", 0.2644, 0.7876, 0.3808], ["Sr", 0.0356, 0.0834, 0.7467], ["Tb", 0.2704, 0.4185, 0.3374], ["O", 0.6995, 0.8195, 0.8813], ["O", 0.1374, 0.5186, 0.9678], ["O", 0.0453, 0.2029, 0.0113], ["O", 0.807, 0.0127, 0.6353], ["O", 0.1967, 0.7001, 0.5612], ["O", 0.5152, 0.6633, 0.8975], ["Tb", 0.3438, 0.0989, 0.8507], ["Sr", 0.4534, 0.1527, 0.363], ["O", 0.8696, 0.6676, 0.7635], ["Sr", 0.0, 0.3254, 0.2017], ["Tb", 0.2122, 0.8627, 0.6618], ["Tb", 0.9723, 0.595, 0.911], ["Tb", 0.6282, 0.3804, 0.2721], ["O", 0.0844, 0.4822, 0.309], ["O", 0.2001, 0.9739, 0.8173], ["O", 0.0899, 0.8937, 0.3829], ["O", 0.3527, 0.1563, 0.0393]]}, "structure_after_r2scan": {"lattice_angstrom": [[11.085, 0.041, 0.075], [0.041, 11.596, -0.157], [0.075, -0.157, 12.154]], "sites_fractional": [["Tb", 0.0242, 0.6526, 0.6484], ["Tb", 0.8478, 0.4023, 0.7136], ["O", 0.1107, 0.7023, 0.8183], ["Sr", 0.9887, 0.9445, 0.2182], ["O", 0.3928, 0.4779, 0.9704], ["O", 0.0045, 0.8717, 0.6605], ["O", 0.4745, 0.0091, 0.7244], ["Tb", 0.2823, 0.3286, 0.6161], ["O", 0.9946, 0.7445, 0.0514], ["Tb", 0.196, 0.1487, 0.1396], ["O", 0.5313, 0.0422, 0.1834], ["O", 0.7884, 0.9545, 0.1323], ["Tb", 0.6255, 0.1451, 0.7376], ["Tb", 0.5652, 0.1217, 0.0175], ["O", 0.3407, 0.6037, 0.2575], ["O", 0.4681, 0.7268, 0.482], ["O", 0.8308, 0.9825, 0.3663], ["O", 0.5928, 0.0198, 0.4426], ["O", 0.611, 0.2919, 0.0882], ["Tb", 0.7766, 0.1194, 0.4894], ["Sr", 0.8759, 0.1038, 0.0101], ["O", 0.9902, 0.0834, 0.5285], ["Tb", 0.6027, 0.3902, 0.5444], ["O", 0.9392, 0.4104, 0.881], ["Tb", 0.5351, 0.6473, 0.313], ["O", 0.5474, 0.542, 0.6725], ["Tb", 0.9351, 0.8853, 0.4863], ["O", 0.4724, 0.2871, 0.6518], ["O", 0.0499, 0.1424, 0.2697], ["Tb", 0.3755, 0.9291, 0.13], ["Sr", 0.9187, 0.5002, 0.4384], ["Tb", 0.4837, 0.4069, 0.8087], ["Tb", 0.1207, 0.3469, 0.9111], ["Tb", 0.7243, 0.4449, 0.027], ["O", 0.4519, 0.3434, 0.2794], ["O", 0.6757, 0.2632, 0.41], ["O", 0.3529, 0.7592, 0.7407], ["Tb", 0.6911, 0.6672, 0.5281], ["O", 0.6397, 0.5157, 0.4008], ["O", 0.7623, 0.4995, 0.5894], ["O", 0.2899, 0.036, 0.2714], ["Tb", 0.5088, 0.9094, 0.5599], ["Tb", 0.662, 0.9282, 0.2803], ["Tb", 0.1165, 0.8614, 0.9433], ["O", 0.5822, 0.5258, 0.1521], ["O", 0.2494, 0.2481, 0.4497], ["O", 0.8921, 0.6981, 0.5149], ["Tb", 0.2834, 0.6201, 0.8725], ["O", 0.2861, 0.7449, 0.029], ["O", 0.7149, 0.1045, 0.8905], ["O", 0.1974, 0.2336, 0.7707], ["O", 0.4374, 0.9732, 0.96], ["O", 0.6361, 0.7875, 0.6687], ["Tb", 0.4992, 0.8513, 0.8318], ["Tb", 0.8071, 0.8118, 0.0174], ["Tb", 0.3775, 0.6131, 0.6075], ["O", 0.5093, 0.7931, 0.1863], ["O", 0.3099, 0.9456, 0.5272], ["O", 0.8206, 0.4069, 0.1766], ["O", 0.3698, 0.457, 0.5047], ["O", 0.3044, 0.4824, 0.7408], ["Sr", 0.1489, 0.6155, 0.1551], ["Tb", 0.1526, 0.0835, 0.4129], ["Tb", 0.4118, 0.3533, 0.1012], ["Tb", 0.67, 0.6293, 0.8056], ["Tb", 0.8148, 0.8704, 0.7491], ["O", 0.0118, 0.4638, 0.6237], ["O", 0.6814, 0.7643, 0.3698], ["O", 0.165, 0.9701, 0.0811], ["O", 0.2291, 0.3436, 0.1737], ["O", 0.7453, 0.2603, 0.6375], ["O", 0.9249, 0.9248, 0.9052], ["O", 0.4983, 0.2248, 0.864], ["O", 0.7738, 0.6206, 0.9819], ["O", 0.6802, 0.4387, 0.8402], ["Tb", 0.4595, 0.6465, 0.0693], ["Sr", 0.2669, 0.7815, 0.3936], ["Sr", 0.0203, 0.085, 0.7218], ["Tb", 0.2778, 0.4253, 0.3439], ["O", 0.6864, 0.8244, 0.8813], ["O", 0.1377, 0.5234, 0.9759], ["O", 0.0547, 0.2214, 0.0227], ["O", 0.7584, 0.0114, 0.6414], ["O", 0.1955, 0.7006, 0.563], ["O", 0.4974, 0.6676, 0.8956], ["Tb", 0.3359, 0.1082, 0.8495], ["Sr", 0.4523, 0.151, 0.3566], ["O", 0.8644, 0.668, 0.7674], ["Sr", 0.0112, 0.3372, 0.2063], ["Tb", 0.2144, 0.8643, 0.6647], ["Tb", 0.9681, 0.6034, 0.9169], ["Tb", 0.6497, 0.3737, 0.2674], ["O", 0.0893, 0.4958, 0.3185], ["O", 0.1885, 0.9805, 0.8118], ["O", 0.0863, 0.8873, 0.3788], ["O", 0.3548, 0.1814, 0.0304]]}, "run_times": ["r²SCAN and HSE06 on the channel's crystal in our DFT code (8 atoms): 8 s on 16 vCPUs (Intel Xeon).", "melt, quench and vibrations of the glass with PET-MAD, 6 runs (96 atoms): 1,608 to 1,834 s each on 4 vCPUs (AMD EPYC).", "r²SCAN relaxation of the glass in our DFT code, 6 runs (96 atoms): 208 to 1,047 s each on 16 vCPUs (Intel Xeon).", "levels of the glass in our DFT code, once with HSE06 and twice with dielectric-dependent PBE0, 6 runs (96 atoms): 260 to 609 s each on 16 vCPUs (Intel Xeon).", "melt and quench of the insulator on the channel with PET-MAD, 10 runs (276 atoms): 628 to 2,220 s each on 16 vCPUs (AMD EPYC, Intel Xeon).", "r²SCAN relaxation of the stack in our DFT code, 10 runs (372 atoms): 329 to 568 s each on 16 vCPUs (Intel Xeon)."]}